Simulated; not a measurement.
{"formula": "Ca6Au5Ge", "space_group": "Cmmm", "property": "Mössbauer parameters", "of": {"nucleus": "197Au"}, "method": {"name": "r²SCAN", "program": "dft", "known_error": "Those of linear gold(I) were 11 to 38% too small, and those of square-planar gold(III) up to 1.9 mm/s off, most of all where the measured one is near zero."}, "notes": ["Spin–orbit coupling is left out, which can move the gradients at and beside Au. In our tests it moved some heavy elements' by next to nothing, and Bi's in Bi₂Se₃ by over half.", "The line was fitted to shifts from −1.47 to +2.45 mm/s, so one outside that range may be further off."], "caution": "Some of these results are doubtful; see the notes after them.", "values": {"sites": {"Au1": {"isomer_shift_mm_per_s": null, "quadrupole_splitting_mm_per_s": -0.24, "Vzz_1e21_V_per_m2": -2.22, "asymmetry": 0.3, "Vzz_axis": "along c"}, "Au2": {"isomer_shift_mm_per_s": null, "quadrupole_splitting_mm_per_s": null}, "Au3": {"isomer_shift_mm_per_s": null, "quadrupole_splitting_mm_per_s": -0.24, "Vzz_1e21_V_per_m2": -2.17, "asymmetry": 0.44, "Vzz_axis": "along c"}}}, "structure": {"cell": {"a": 5.063, "b": 15.185, "c": 7.349}, "sites": [["Ca", "4k", 0, 0, 0.2509], ["Ca", "8n", 0, 0.3348, 0.2522], ["Au", "2b", 0.5, 0, 0], ["Au", "4i", 0, 0.1676, 0], ["Au", "4j", 0, 0.1666, 0.5], ["Ge", "2c", 0.5, 0, 0.5]], "relaxed_in": "r²SCAN", "starting_structure": "a calculated one from the Alexandria database"}, "ground_state": {"method": "r²SCAN", "program": "dft", "energy_above_hull_meV_per_atom": 44, "magnetic_order": "none"}, "notes_on_the_results": {"notes": ["The parameters are for atoms at rest. Velocities are for the γ ray of 77.3 keV. The splitting has the sign of eQVzz, for the ground level's tabulated quadrupole moment Q of +547 mb (Stone, IAEA, INDC(NDS)-0833, 2021). A site's number counts its element's sites in the structure's order.", "At Au1 the isomer shift comes out as +6.68 mm/s.", "At Au1, a coarser mesh of k-points changes the quadrupole splitting by 0.03 mm/s.", "At Au2 the isomer shift comes out as +6.34 mm/s.", "At Au2 the calculation gives a quadrupole splitting of +0.02 mm/s, from Vzz = +0.23 at 85° to its shortest bond (to Ca) and η = 0.12 (a coarser mesh of k-points changes it by 0.07 mm/s), with Vzz in 10²¹ V/m². The mesh changes the quadrupole splitting by more than its size, so it isn't given as a value.", "At Au3 the isomer shift comes out as +6.70 mm/s.", "At Au3, a coarser mesh of k-points changes the quadrupole splitting by 0.06 mm/s.", "By Löwdin's projections in the DFT code, Au1's d orbitals hold 9.71 electrons, and dxy + dx²−y² − (dxz + dyz)/2 − dz² is −0.01, with z along the axis of Vzz; Au2's d orbitals hold 9.71 electrons, and dxy + dx²−y² − (dxz + dyz)/2 − dz² is 0.00, with z along the axis of Vzz; Au3's d orbitals hold 9.72 electrons, and dxy + dx²−y² − (dxz + dyz)/2 − dz² is +0.01, with z along the axis of Vzz. These counts move charge from anions to cations, so they compare only between sites with like neighbours, and to about 0.03 electron. A positive imbalance makes Vzz more positive, but uneven p orbitals, which aren't counted, often outweigh it.", "The isomer shift is against a source in Pt, from the density at the nucleus by a straight line that is fitted to the measured shifts of 12 sites. It misses those by nearly a fifth of their range, so the shift isn't given as a value.", "The remaining notes are on the crystal's structure and ground state.", "The crystal's relaxation began in space group P2/m with 12 atoms in the primitive cell, and ended within 0.03 Å of the higher symmetry of space group Cmmm."]}, "run_times": {"this_property": ["r²SCAN single point with electric field gradients (12 atoms, 648 k-points): 2.3 min on 4 vCPUs (Intel Xeon).", "r²SCAN single point with electric field gradients on a coarser k-mesh as a check (12 atoms, 300 k-points): 78 s on 4 vCPUs (Intel Xeon).", "r²SCAN single point (12 atoms, 300 k-points): 23 s on 16 vCPUs (AMD EPYC).", "Together these used 20 vCPU-minutes."]}}